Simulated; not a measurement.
{"formula": "Co2ZrSn", "space_group": "P6_3/mmc", "property": "electric field gradients and quadrupole couplings", "method": {"name": "r²SCAN", "program": "dft", "known_error": "In our tests on 74 crystals, none a known magnet or with a U, 83 quadrupole couplings lay typically 10% from the measured ones, but small ones can be far off, and in four salts with nearly degenerate d orbitals Fe's Mössbauer splittings were mostly 1.6 to 3 times too large."}, "notes": ["The gradients are for atoms at rest. Vzz is the tensor's principal value of largest size. A coupling is the size of eQVzz/h, for the isotope's tabulated quadrupole moment Q (Stone, IAEA, INDC(NDS)-0833, 2021).", "Spin–orbit coupling is left out, which can move the gradients at and beside Sn. In our tests it moved some heavy elements' by next to nothing, and Bi's in Bi₂Se₃ by over half.", "The gradients are those of the magnetic state, whose order, uneven filling of the orbitals or slight distortion can give a site a gradient or an asymmetry that the structure's symmetry forbids. Where it makes a site's atoms differ, the largest is given. An NQR line leaves out the hyperfine field of that order, which would split it.", "The remaining notes are on the crystal's structure and ground state.", "r²SCAN puts the magnetic metals Cr, Fe and Co too low in energy beside many of their compounds, so one that has been made can seem unstable, most of all where that element is among its competing phases.", "r²SCAN can give a metal moments that are too large, or that the real one lacks, and can choose the wrong order."], "caution": "Some of these results are doubtful; see the notes after them.", "structure": {"cell": {"a": 4.297, "c": 8.122}, "sites": [["Co", "4f", "1/3", "2/3", 0.6042], ["Zr", "2c", "1/3", "2/3", 0.25], ["Sn", "2a", 0, 0, 0]], "relaxed_in": "r²SCAN", "starting_structure": "a calculated one from the Open Quantum Materials Database"}, "values": {"sites": {"Co": {"Vzz_1e21_V_per_m2": -1.19, "asymmetry": 0.27, "Vzz_axis": "at 18° to its shortest bond (to Co)", "isotope": "59Co", "quadrupole_coupling_size_MHz": 12.1, "highest_NQR_line_MHz": 2.57}, "Zr": {"Vzz_1e21_V_per_m2": -1.98, "asymmetry": 0.25, "isotope": "91Zr", "quadrupole_coupling_size_MHz": 8.44, "highest_NQR_line_MHz": 2.5}, "Sn": {"Vzz_1e21_V_per_m2": 14.1, "asymmetry": 0.01}}}, "ground_state": {"method": "r²SCAN", "program": "dft", "energy_above_hull_meV_per_atom": 85, "magnetic_order": "antiferromagnetic"}, "notes_on_the_results": {"notes": ["By Löwdin's projections, Co's d orbitals hold 7.83 electrons, and dxy + dx²−y² − (dxz + dyz)/2 − dz² is +0.08, with z along the axis of Vzz. These counts move charge from anions to cations, so they compare only between sites with like neighbours, and to about 0.03 electron. A positive imbalance makes Vzz more positive, but uneven p orbitals, which aren't counted, often outweigh it.", "At Zr and Sn, a coarser mesh of k-points may change the gradient by up to a quarter, or by 0.04 × 10²¹ V/m² where it is small.", "The remaining notes are on the crystal's structure and ground state.", "The crystal lies 85 meV per atom above another structure of this formula, a measured one (COD 1524615) in space group Fm-3m.", "In its magnetic order, a distortion strains the crystal by up to 0.2%, which is averaged out in the structure that is given."]}, "run_times": {"this_property": ["r²SCAN single point with electric field gradients, 2 runs (16 atoms, spin-polarised): 23 s (360 k-points) and 1.8 min (756 k-points) on 16 vCPUs.", "r²SCAN single point (16 atoms, 432 k-points, spin-polarised): 99 s on 16 vCPUs (Intel Xeon).", "Together these used 61 vCPU-minutes."]}}